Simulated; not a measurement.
{"formula": "CaGaNbO5", "space_group": "C2/c", "property": "dielectric response", "method": {"name": "r²SCAN perturbation theory, at 0 K", "program": "dft"}, "notes": ["The indices and the reflectance, at normal incidence, hold well below the gap and above the vibrations, and the polarisability is by Clausius and Mossotti's relation. A single permittivity is a mean over directions, and the single index and the reflectance follow from the mean electronic permittivity. The principal indices are listed lowest first, and the birefringence is their spread.", "Tensors have x along a and y in the plane of a and b, and a Born tensor is that of the atom at its site's listed position, with a row for each direction of the field. An element's sites are numbered in the structure's order.", "The listed frequencies are harmonic, at Γ and transverse, with each degenerate set given once, and a negative one is imaginary. Stability away from Γ wasn't calculated.", "The remaining notes are on the crystal's structure and ground state.", "In a wide-gap oxide of Ti, V, Nb, Ta, Mo or W, the gap in r²SCAN is typically 0 to 15% below the measured edge of absorption, by our tests."], "caution": "Some of these results are doubtful; see the notes after them.", "values": {"static_permittivity": null, "electronic_permittivity": 4.19, "ionic_permittivity": null, "refractive_index": 2.05, "principal_refractive_indices": [2.015, 2.022, 2.101], "birefringence": 0.086, "reflectance_below_the_gap": 0.118, "electronic_polarisability_Å3_per_formula_unit": 12.7, "static_permittivity_tensor": null, "electronic_permittivity_tensor": [[4.1, 0, -0.06], [0, 4.06, 0], [-0.06, 0, 4.4]], "born_charges_e": [{"site": "Ca", "mean": 2.49, "tensor": [[2.6, 0, 0.29], [0, 2.66, 0], [0.36, 0, 2.22]]}, {"site": "Ga", "mean": 3.18, "tensor": [[2.96, 0, 0.72], [0, 3.58, 0], [-0.2, 0, 3.0]]}, {"site": "Nb", "mean": 7.16, "tensor": [[6.99, -0.1, -1.07], [0.48, 6.13, -0.06], [-0.18, 0.81, 8.36]]}, {"site": "O1", "mean": -3.08, "tensor": [[-1.94, 0, 1.87], [0, -1.84, 0], [1.94, 0, -5.45]]}, {"site": "O2", "mean": -2.36, "tensor": [[-1.81, 0.11, 0.09], [-0.13, -3.19, -0.79], [0.01, -0.9, -2.07]]}, {"site": "O3", "mean": -2.52, "tensor": [[-3.49, -0.69, -1.0], [-0.93, -2.07, -0.37], [-0.97, -0.39, -1.99]]}], "infrared_active_frequencies_cm-1": [-78, 67, 113, 117, 156, 193, 197, 230, 233, 260, 268, 273, 295, 350, 377, 398, 418, 429, 479, 496, 596, 629, 682, 790], "permittivity_that_each_adds": null, "other_optical_frequencies_cm-1": [41, 108, 129, 135, 191, 211, 218, 242, 303, 326, 349, 402, 426, 427, 483, 496, 642, 661, 675, 841, 884], "highest_polar_longitudinal_frequency_cm-1": 826}, "structure": {"cell": {"a": 6.75, "b": 9.074, "c": 7.417, "beta": 114.17}, "sites": [["Ca", "4e", 0, 0.3299, 0.25], ["Ga", "4e", 0, 0.6841, 0.25], ["Nb", "4a", 0, 0, 0], ["O", "4e", 0, 0.0715, 0.25], ["O", "8f", 0.1066, 0.2025, 0.6058], ["O", "8f", 0.1934, 0.4464, 0.9195]], "relaxed_in": "r²SCAN", "starting_structure": "a calculated one from the Alexandria database"}, "ground_state": {"method": "r²SCAN", "program": "dft", "energy_above_hull_meV_per_atom": 29, "magnetic_order": "none"}, "notes_on_the_results": {"notes": ["The static permittivity is too unsure to count as a result. A vibration at Γ is imaginary, at 78i cm⁻¹, so in r²SCAN the crystal would distort, unless zero-point motion or heat holds it. The ions' response holds only at a minimum. Moving the atoms along the vibration at 78i cm⁻¹ would lower the space group to Cc. From the electrons and the real vibrations alone, the static permittivity would be 16.5 along b, and from 20.5 to 24.4 in the plane of a and c, with a mean of 20.5. That leaves out a polar vibration that came out imaginary or at zero, so a real crystal's value may be far higher for a field along that vibration's dipole.", "The lowest optical vibration's kinetic energy is 63% Nb, 22% O and 14% Ga, and the highest one's 97% O.", "By site, the lowest vibration's kinetic energy is 63% Nb, 14% Ga and 13% O3.", "The structure's symmetry forbids piezoelectricity."], "on_the_method": {"known_error": "In our tests against measurements, in r²SCAN, electronic permittivities under 5, in transition metals' compounds, were typically 10% off (4 crystals)."}}, "run_times": {"this_property": ["r²SCAN DFPT Γ-point phonons, permittivity and Born charges with their ground state (16 atoms, 45 k-points, further k-points of its own for the field's response): 44 s on 16 vCPUs (Intel Xeon)."]}}